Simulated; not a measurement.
{"series": "The residual resistivity of silicides with Cl on sites of Si, about 12 for each 100 of all the crystal's sites", "what_changes": "the host", "about": "These values are gathered from the members' own records, and the series may have further members that aren't given here. A pair of members is compared in the methods that have both. The methods disagree on it if two put it in opposite orders, each by more than any stated margin, and it's otherwise too close to tell if one is within that margin. Signs are counted likewise. A percentage is null where the mean size is within the margin. Agreement between methods doesn't show that they're right.", "quantities": [{"quantity": "the residual resistivity, in µΩ·cm", "methods_and_checks": ["The Kubo–Greenwood formula on plane-wave DFT in VASP, with our own extrapolation from an added scattering rate η to none, in three random supercells of about 200 sites, with their atoms at rest after relaxations by a learned potential and then PBEsol. The cells' scatter leaves a value unsure by several per cent or more, in all the methods alike, so close members' order is unsure. We didn't calculate whether a crystal would hold so much disorder. We compared about 680 of our results with about 3 defects for each 100 sites, in PBEsol, with the dilute limit by another method and program, which they needn't match exactly. In hosts with ample carriers, about 530 defects with no spin gave a median of 0.99 times that limit, with four fifths between 0.78 and 1.22 times, and all between 0.3 and 2.5. Another 70 weak scatterers, whose limit is under 5 µΩ·cm, gave 0.8 to 2.3 times, and 34 that were run with spin 0.2 to 1.9. In semimetals and other hosts with few carriers, 46 gave 0.1 to 3.3 times. That leaves out the cases that we call unresolved and ten whose guests lay in another place, and no larger amount was compared. The functionals share these errors, so their spread is no bound on them. This method narrowly passed its lab check on crystals. r²SCAN (or PBEsol, for three with moments) was off by a factor of 1.32 on average, where our limit for passing is 1.35, against the measured residual resistivities of 21 crystals with 2 to 26% of vacancies or solutes. It gave 0.6 to 1.3 times the measured value, but 3.5 times for one nitride whose perfect crystal is unstable. It put in the right order all ten pairs that differ only in amount, and whose measured values differ by over 20%. None had interstitials or exchanged atoms, and none was of NiAl, TiN, Ru, Mo, Rh or Ir."], "members": [{"member": "NiSi (MnP type), with 12.0 for each 100 of all its sites, which is 24% of its Si sites", "note": "A cell changed its shape by 4%, which a film's surroundings might not allow.", "r²SCAN": 208.0, "PBEsol": 191.0, "LDA": 189.0}, {"member": "NiSi2 (fluorite), with 12.1 for each 100 of all its sites, which is 18% of its Si sites", "note": "In the relaxation up to 38% of a cell's atoms on sites moved by over 0.6 Å, so the lattice has partly rebuilt itself, and the name says only how it began. A cell changed its shape by 7%, which a film's surroundings might not allow.", "r²SCAN": 234.0, "PBEsol": 208.0, "LDA": 203.0}, {"member": "TiSi2 (C54), with 11.9 for each 100 of all its sites, which is 18% of its Si sites", "r²SCAN": 174.0, "PBEsol": 165.0, "LDA": 165.0}], "agreement": {"margin": 2.0, "all methods": {"on_each_member's_sign": {"agree": 3, "disagree": 0}, "on_each_pair's_order": {"agree": 3, "disagree": 0}}, "PBEsol against r²SCAN": {"on_each_member's_sign": {"agree": 3, "disagree": 0}, "on_each_pair's_order": {"agree": 3, "disagree": 0}, "mean_difference": -17.3, "mean_absolute_difference_as_percent_of_the_mean_size": 8.4, "mean_absolute_difference_in_changes_between_members_as_percent_of_their_mean_size": 28.3}, "LDA against r²SCAN": {"on_each_member's_sign": {"agree": 3, "disagree": 0}, "on_each_pair's_order": {"agree": 3, "disagree": 0}, "mean_difference": -19.7, "mean_absolute_difference_as_percent_of_the_mean_size": 9.6, "mean_absolute_difference_in_changes_between_members_as_percent_of_their_mean_size": 36.7}}}]}